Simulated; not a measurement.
{"formula": "Mg2BeBr6", "space_group": "C2/c", "property": "spin–orbit splittings at the band edges", "method": {"name": "r²SCAN with spin–orbit coupling", "program": "dft", "known_error": "In our tests on 11 semiconductors with no atom heavier than tellurium, r²SCAN's split-off energies were typically 5% under the measured ones (in Carrier and Wei, arXiv:cond-mat/0403409), while its gaps are usually too narrow, and its spin splittings have had only one test against measurement (Sakano et al., arXiv:1205.3005)."}, "notes": ["The bands, and so the gap, were made self-consistent with spin–orbit coupling, with no atom moved.", "The crystal has an inversion, which with time reversal keeps every level twofold, so no band's spins are split.", "The remaining notes are on the crystal's structure and ground state.", "The gap of a halide in r²SCAN+rVV10 is typically 25 to 35% too narrow, by our tests."], "caution": "The crystal's structure or ground state is in some doubt; see the notes after the results.", "values": {"r²SCAN_gap_without_the_coupling_eV": 5.02, "r²SCAN_gap_with_the_coupling_eV": 4.96, "valence_top_at": "Γ", "conduction_bottom_at": "Γ", "valence_spin_splitting_meV": 0, "valence_spin_splitting_coefficient_α_eV_Å": 0, "conduction_spin_splitting_meV": 0, "conduction_spin_splitting_coefficient_α_eV_Å": 0}, "structure": {"cell": {"a": 13.627, "b": 14.027, "c": 6.326, "beta": 118.56}, "sites": [["Mg", "8f", 0.2088, 0.0892, 0.4043], ["Be", "4e", 0, 0.3123, 0.25], ["Br", "8f", 0.1013, 0.4003, 0.5683], ["Br", "8f", 0.1102, 0.2329, 0.1504], ["Br", "8f", 0.1498, 0.0748, 0.7204]], "relaxed_in": "r²SCAN+rVV10", "starting_structure": "a calculated one from the Alexandria database"}, "ground_state": {"method": "r²SCAN+rVV10", "program": "dft", "energy_above_hull_meV_per_atom": 86, "magnetic_order": "none"}, "notes_on_the_results": {"notes": ["Without the coupling, neither edge is a threefold level that lies clear of the other bands, so no split-off energy is given.", "The remaining notes are on the crystal's structure and ground state.", "The crystal's relaxation moved far from the starting structure."]}, "run_times": {"this_property": ["r²SCAN single point (18 atoms, 18 k-points): 16 s on 4 vCPUs (Intel Xeon).", "r²SCAN single point (18 atoms, 80 k-points): 10 s on 16 vCPUs (Intel Xeon).", "r²SCAN single point with band energies (18 atoms, 18 k-points, bands at 61 k-points): 12 s on 16 vCPUs (Intel Xeon).", "r²SCAN single point with band energies, 2 runs (18 atoms, 18 k-points): 22 s (bands at 11 k-points) and 25 s (bands at 16 k-points) on 4 vCPUs (Intel Xeon).", "r²SCAN+SOC single point with band energies (18 atoms, 18 k-points, with a search for the band edges over many further k-points): 23 s on 16 vCPUs (Intel Xeon).", "Together these used 16 vCPU-minutes."]}}